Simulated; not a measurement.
{"formula": "Zr2Co2Ga", "space_group": "C2/c", "property": "plasma frequency and Fermi velocity", "method": {"name": "r²SCAN", "program": "The DFT code and BoltzTraP2 26.3.1", "known_error": "In our tests on 28 metals, its plasma frequencies missed the measured ones by 13% in the median and were mostly too high, most of all in the magnets Fe and FeSn, at 1.7 and 2.6 times the measured."}, "notes": ["BoltzTraP2 interpolated the bands from 1784 irreducible k-points. The sums over the Fermi surface are at 300 K, without spin–orbit coupling. The plasma frequency is Drude's, unscreened. All electrons are taken to have one mean free path λ, which isn't calculated. Correlations that make electrons heavier are left out.", "These are the figures of the magnetic order that is given, and can change much with that order.", "The remaining notes are on the crystal's structure and ground state.", "r²SCAN puts the magnetic metals Cr, Fe and Co too low in energy beside many of their compounds, so one that has been made can seem unstable, most of all where that element is among its competing phases.", "r²SCAN can give a metal moments that are too large, or that the real one lacks, and can choose the wrong order."], "values": {"plasma_frequency_eV": 2.19, "rms_fermi_velocity_1e5_m_per_s": 2.33, "resistivity_times_mean_free_path_1e-16_ohm_m2": 26.6, "lowest_plasma_frequency_eV": 1.82, "highest_plasma_frequency_eV": 2.36, "resistivity_times_mean_free_path_along_best_axis_1e-16_ohm_m2": 23.8, "resistivity_times_mean_free_path_along_worst_axis_1e-16_ohm_m2": 34.3}, "structure": {"cell": {"a": 8.872, "b": 5.014, "c": 7.438, "beta": 105.16}, "sites": [["Zr", "8f", 0.1453, 0.1609, 0.1447], ["Co", "8f", 0.1421, 0.354, 0.5057], ["Ga", "4e", 0, 0.6607, 0.25]], "relaxed_in": "r²SCAN", "starting_structure": "a calculated one from the Alexandria database"}, "ground_state": {"method": "r²SCAN", "program": "dft", "energy_above_hull_meV_per_atom": 54, "magnetic_order": "antiferromagnetic"}, "notes_on_the_results": {"notes": ["The plasma frequency is 2.36 eV along b, 2.35 at 4° from the normal to the ab plane and 1.82 at 4° from a, with a root mean square of 2.19. On their own k-mesh, these sums have 0.54 states per eV and atom at the Fermi level.", "The resistivity times λ is 23.8 × 10⁻¹⁶ Ω m² normal to the ab plane, 24.2 along b and 34.3 along a, with a harmonic mean of 26.6."]}, "run_times": {"this_property": ["r²SCAN single point with band energies, 7 runs (10 atoms, 576 k-points, spin-polarised): from 47 s (bands at 595 k-points) to 65 s (bands at 594 k-points) on 16 vCPUs (AMD EPYC), summing to 6.8 min.", "BoltzTraP2, band interpolation and Boltzmann transport, 3 runs (10 atoms, 14 bands): from 6 s (244 irreducible k-points) to 14 s (1,784 irreducible k-points) on 4 vCPUs (AMD EPYC), summing to 26 s.", "Together these used 1.8 vCPU-hours."]}}